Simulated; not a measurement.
{"formula": "Cu3FeO6", "space_group": "Cmmm", "property": "magnetic ground state among collinear orders", "method": {"name": "r²SCAN+U (U = 2.5 eV on Fe)", "program": "dft", "known_error": "On oxides and halides with a U in our tests, it told rightly whether a magnet has a net moment or is an antiferromagnet in 158 of 184, missed measured ordered moments by 0.3 μB on average, and gave an order to 10 of 11 that really have none. Its competing phases and elements may have used any of our builds. Put on one zero, their energies agreed within 0.13 meV per atom in nine of ten, but about one magnetic run in fifty ended in another state."}, "notes": ["The moments are spins alone, and a site's is that within a sphere whose radius is about 0.4 of its atom's shortest bond.", "A label such as Cu2 counts that element's sites, in the structure's order."], "caution": "Some of these results are doubtful; see the notes after them.", "values": {"magnetic_order": "antiferromagnetic", "kind_of_order_is_decided_in_this_method": true, "net_moment_μB_per_formula_unit": 0.0, "site_moments_μB": {"Cu2": [0.9, -0.9], "Fe": [3.95, -3.95], "O1": [0.23, -0.23], "O2": [0.05, -0.05]}, "list_of_orders": [{"order": "the ground state's order (spins opposed in all of the Cu2–Cu2 pairs at 3.05 Å, half of the Cu2–Fe pairs at 3.31 Å, none of the Cu2–Cu2 pairs at 3.39 Å and all at 4.79 Å)", "energy_meV_per_magnetic_atom": -73}, {"order": "spins opposed in none of the Cu2–Cu2 pairs at 3.05 Å, all of the Cu2–Fe pairs at 3.31 Å, none of the Cu2–Cu2 pairs at 3.39 Å and none at 4.79 Å", "energy_meV_per_magnetic_atom": -62}, {"order": "spins opposed in none of the Cu2–Cu2 pairs at 3.05 Å, half of the Cu2–Fe pairs at 3.31 Å, all of the Cu2–Cu2 pairs at 3.39 Å and all at 4.79 Å", "energy_meV_per_magnetic_atom": -48}, {"order": "parallel spins", "energy_meV_per_magnetic_atom": 0}]}, "structure": {"cell": {"a": 6.777, "b": 9.527, "c": 3.049}, "sites": [["Cu", "2a", 0, 0, 0], ["Cu", "4f", 0.25, 0.25, 0.5], ["Fe", "2b", 0.5, 0, 0], ["O", "4j", 0, 0.3599, 0.5], ["O", "8p", 0.1965, 0.1265, 0]], "relaxed_in": "r²SCAN+U (U = 2.5 eV on Fe)", "starting_structure": "a calculated one from the Alexandria database"}, "ground_state": {"method": "r²SCAN+U", "program": "dft", "energy_above_hull_meV_per_atom": 71}, "notes_on_the_results": {"notes": ["By their coarse meshes of k-points, the list's energies can be several meV off.", "Spins are opposed in all of the Cu2–Cu2 pairs at 3.05 Å and in all of the Fe–Fe pairs at 3.05 Å.", "This is the lowest state found from 13 collinear starts. The list's distances and energies, per magnetic atom, are from rougher runs with fewer k-points, on the structure relaxed from parallel spins. With the two compared states relaxed and with the full k-points, this state lies 82 meV per magnetic atom below parallel spins. The list leaves out further states, from −48 up. In the list, the states at −62, −48 and 0 are metals. The atoms that count as magnetic here are 2/3 of the Cu and all of the Fe.", "In its magnetic order, a distortion strains the crystal by up to 0.5% and shifts atoms by up to 0.03 Å, which is averaged out in the structure that is given. Before that averaging, Fe has 8 O (2 at 1.99, 2 at 2.06 and 4 at 2.38 Å).", "The crystal has moments on Cu, which has no U, and in our tests on such compounds the gap in r²SCAN+U was typically a third of HSE06's."]}}